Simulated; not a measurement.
{"formula": "Sr5(PO4)3Br", "space_group": "P6_3/m", "property": "refractive index and optical absorption", "method": {"name": "r²SCAN by independent particles, moved to HSE06's gap, without excitons, local fields, phonons or spin–orbit coupling", "program": "dft", "known_error": "In our tests on 54 crystals with direct gaps over 1.2 eV, it missed the refractive index measured below the gap by 3% on average, while Abbe numbers were about a quarter too high, and absorption near the edge was often only half the measured."}, "notes": ["The onsets share the error of HSE06's gap. In our tests on 19 crystals other than halides to which it gave over 6 eV, HSE06 missed the measured gap, mostly an edge of absorption, by 0.65 eV on average, and was usually too narrow.", "The remaining notes are on the crystal's structure and ground state.", "The gap in r²SCAN is typically 20 to 30% too narrow, by our tests."], "values": {"refractive_index_at_long_wavelengths": 1.7, "electronic_permittivity": 2.88, "refractive_index_at_589_nm": 1.71, "refractive_index_at_589_nm_by_polarisation": {"across c": 1.71, "along c": 1.72}, "birefringence_at_long_wavelengths": 0.011, "birefringence_at_589_nm": 0.012, "abbe_number": 64, "onset_of_direct_absorption_at_1_per_μm_eV": 7.07, "onset_above_band_gap_eV": 0.36, "onset_of_direct_absorption_at_10_per_μm_eV": 7.73, "direct_absorption_at_589_nm_per_μm": 0, "efficiency_of_an_ideal_solar_cell_0.5_μm_thick_by_direct_absorption_percent": 0.0}, "structure": {"cell": {"a": 9.993, "c": 7.205}, "sites": [["Sr", "4f", "1/3", "2/3", 0.0019], ["Sr", "6h", 0.0066, 0.2633, 0.25], ["P", "6h", 0.4098, 0.3724, 0.25], ["O", "6h", 0.1394, 0.6564, 0.25], ["O", "6h", 0.5354, 0.1244, 0.25], ["O", "12i", 0.0909, 0.3595, 0.5762], ["Br", "2b", 0, 0, 0]], "relaxed_in": "r²SCAN", "starting_structure": "a measured one from the Crystallography Open Database"}, "ground_state": {"method": "r²SCAN", "program": "dft", "energy_above_hull_meV_per_atom": 0, "magnetic_order": "none"}, "notes_on_the_results": {"notes": ["Every transition is moved up by 0.80 eV, which makes the least direct gap 6.71 eV, as in HSE06. That is also its band gap.", "The transition across r²SCAN's least direct gap, at Γ, is weak: its Kane energy 2|p|²/m is 0.26 eV, as a mean over polarisations (0.00 across c and 0.77 along c). The first transition at that point whose mean Kane energy is 1 eV or more lies 0.32 eV higher.", "Direct absorption that is under 1 per μm, but can still matter in a thick piece, begins at the least direct gap of 6.71 eV.", "Some polarisation reaches 1 per μm at 7.03 eV, and at 7.37 eV all of them do, a spread of 0.34 eV. By axis, it is first reached at 7.37 eV across c and 7.03 eV along c.", "Up to 14 eV, the mean ε₂, smoothed by 0.1 eV, has peaks of 4.3 at 10.7 eV and 2.9 at 13.4 eV."]}, "run_times": {"this_property": ["HSE06 single point with band energies (42 atoms, 12 k-points, bands at 4 k-points): 52 s on 16 vCPUs (AMD EPYC).", "r²SCAN single point with independent-particle optics, 2 runs (42 atoms, 36 k-points): 22 s (1 k-point for the optics, 139 empty bands) and 19 min (190 empty bands, k·p interpolation between the k-points) on 16 vCPUs (AMD EPYC).", "Together these used 5.5 vCPU-hours."]}}